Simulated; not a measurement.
{"formula": "La6CoIrSn2", "space_group": "C2/m", "property": "relaxed structure and formation energy", "method": {"name": "r²SCAN", "program": "dft", "known_error": "On alloys and other crystals with few anions or none in our tests, it missed measured formation enthalpies by 0.05 eV per atom and volumes by 1.5% on average. Its competing phases and elements may have used any of our builds. Put on one zero, their energies agreed within 0.13 meV per atom in nine of ten, but about one magnetic run in fifty ended in another state."}, "notes": ["The values with spin–orbit coupling rest on a further run, with no atom moved. All the others leave it out.", "The hull is built from a list of measured and predicted phases of these elements, in the same method. Most of those were relaxed by a learned potential and then loosely by DFT, which in a few left the potential's cell as it was.", "In our tests the cohesive energies of 22 transition metals missed by 0.4 eV per atom on average, and a compound carries its elements' errors in proportion.", "The states at the Fermi level are averaged over about 0.1 eV.", "A label such as La1 counts that element's sites, in the structure's order.", "Our list of phases has no other structure of this formula, so none was compared.", "r²SCAN puts the magnetic metals Cr, Fe and Co too low in energy beside many of their compounds, so one that has been made can seem unstable, most of all where that element is among its competing phases. In our tests, the formation energies of CoSb, Co₂P, Zr₂Co, HfCo₂, FeGe, FeSi and Cr₃Si lay about 0.1 to 0.2 eV per atom above measured ones, but those of Pt's alloys with Cr or Fe (CrPt₃, FePt, FePt₃ and Fe₃Pt) lay about as far below. r²SCAN puts grey tin, the reference for Sn, about 0.1 eV per atom too far below white tin, the metal (against the real difference in Mehl et al., arXiv:2010.07168). So a metal's formation energy can be about 0.1 eV too high for each Sn atom, as our fit to measured intermetallics also finds, with a wide scatter. That changes its energy above the hull only where elemental Sn is a competing phase."], "values": {"formation_energy_eV_per_atom": -0.588, "energy_above_hull_meV_per_atom": 106, "cohesive_energy_eV_per_atom": 4.78, "band_gap_eV": 0.0, "states_at_fermi_level_per_eV_per_atom": 0.62, "unenhanced_sommerfeld_coefficient_mJ_per_K2_per_mol_of_atoms": 1.45, "density_g_per_cm3": 6.86, "volume_Å3_per_atom": 32.02, "magnetic_order": "none", "formation_energy_with_spin_orbit_eV_per_atom": -0.582, "band_gap_with_spin_orbit_eV": 0.0, "states_at_fermi_level_with_spin_orbit_per_eV_per_atom": 0.62, "dimensions_of_bonding": 3, "is_polar": false, "nearest_neighbours_Å": {"La–Co": 2.58, "La–Ir": 2.77, "La–Sn": 3.36}, "neighbours": {"La1": "1 Ir at 2.77 Å, 1 Co at 2.94 Å (Ir–La–Co 158°), 3 Sn (1 at 3.36 and 2 at 3.80 Å) and 6 La (2 at 3.88 and 4 at 3.91 Å) [1 more Sn at 4.28 Å]", "La2": "1 Co at 2.58 Å, 1 Ir at 2.84 Å (Co–La–Ir 161°), 3 Sn (1 at 3.51, 1 at 3.54 and 1 at 4.08 Å) and 8 La at 3.61 to 4.15 Å [1 more Sn at 4.41 Å]", "Co": "6 La (4 at 2.58 and 2 at 2.94 Å) [octahedron, uneven bonds]", "Ir": "6 La (2 at 2.77 and 4 at 2.84 Å) [octahedron, angles 86 to 94°]", "Sn": "9 La at 3.36 to 4.08 Å [3 more La at 4.28 to 4.41 Å]"}, "lowest_mixture_of_other_formulas": [{"formula": "La5IrSn2", "space_group": "Pbam", "share_of_atoms": 0.8, "formation_energy_eV_per_atom": -0.85, "structure_is_from": "Alexandria"}, {"formula": "LaCo", "space_group": "P6_3/mmc", "share_of_atoms": 0.2, "formation_energy_eV_per_atom": -0.07, "structure_is_from": "our own calculations"}], "energy_above_that_mixture_meV_per_atom": 106}, "structure": {"cell": {"a": 13.248, "b": 7.485, "c": 7.643, "beta": 122.34}, "sites": [["La", "4i", 0.2551, 0, 0.3268], ["La", "8j", 0.0391, 0.241, 0.8019], ["Co", "2a", 0, 0, 0], ["Ir", "2d", 0, 0.5, 0.5], ["Sn", "4i", 0.2581, 0, 0.7695]], "relaxed_in": "r²SCAN", "before_relaxation": {"source": "a calculated one from the Alexandria database", "space_group": "P-1", "cell": {"a": 7.511, "b": 7.514, "c": 7.707, "alpha": 119.09, "beta": 117.87, "gamma": 90.35}, "sites": [["La", "2i", 0.1717, 0.2913, 0.9803], ["La", "2i", 0.2461, 0.2722, 0.5016], ["La", "2i", 0.3127, 0.8281, 0.022], ["Co", "1a", 0, 0, 0], ["Ir", "1e", 0.5, 0.5, 0], ["Sn", "2i", 0.247, 0.7513, 0.4995]]}}, "notes_on_the_results": {"notes": ["DFT reaches this structure both by itself and after a learned potential has taken the relaxation's first steps. No distortion of lower symmetry was looked for, except any that an order of spins or orbitals brings, so the crystal may be unstable against one.", "The crystal's relaxation began in space group P-1 with 10 atoms in the primitive cell, and ended within 0.03 Å of the higher symmetry of space group C2/m.", "The formation energy is relative to double hcp La, ferromagnetic fcc Co (lower in r²SCAN than its usual form), fcc Ir and grey Sn.", "No lower state came from starting with parallel or opposed spins."]}, "run_times": {"relaxation_and_ground_state": ["The learned potential PET-OMat, first guess at the structure, which DFT may not use (10 atoms): 10 s on 4 vCPUs (AMD EPYC).", "r²SCAN single point, 2 runs (10 atoms, 3×3×3 k-mesh, spin-polarised): 29 to 49 s each on 4 vCPUs.", "r²SCAN single point, 11 runs (light settings): from 10 s (10 atoms, 144 k-points) to 46 s (20 atoms, 72 k-points, spin-polarised) on 16 vCPUs, summing to 4.8 min.", "r²SCAN relaxation, 4 runs (10 atoms): from 21 s (48 k-points, 9 steps) to 51 s (7×7×7 k-mesh, 4 steps) on 16 vCPUs, summing to 2.6 min.", "r²SCAN single point with band energies (10 atoms, 150 k-points, bands at 421 k-points): 23 s on 16 vCPUs (AMD EPYC).", "r²SCAN single point with density of states (10 atoms, 4×4×4 k-mesh, 8×8×8 k-mesh for the density of states): 11 s on 16 vCPUs (AMD EPYC).", "r²SCAN+SOC single point with density of states (10 atoms, 4×4×4 k-mesh, 8×8×8 k-mesh for the density of states): 1.8 min on 16 vCPUs (AMD EPYC).", "Together these used 2.7 vCPU-hours."]}}